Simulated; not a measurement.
{"material": "amorphous B₆₃Ca₃₇ oxynitride with 24% N", "nominal_atomic_percent": {"B": 28.98, "Ca": 17.02, "N": 12.96, "O": 41.04}, "how_its_cells_were_made": "The learned potential PET-MAD-S 1.6 cooled 6 melts of about 100 atoms (starting temperature 2500 to 3100 K) at 68 to 86 K/ps, with its pressure corrected to DFT's, to 45% of their starting temperature, and then to 300 K in a few ps. VASP, in r²SCAN+rVV10 without spin, then relaxed each glass's atoms and volume at 0 K. Springs kept the hot anions from pairing. So fast a quench leaves more disorder than a real glass has, and the composition may really crystallise or unmix.", "caution": "Some of these results are doubtful; see the notes after them.", "cell": "Number 2 of 6. One cell's values scatter about the glass's.", "atoms_in_the_cell": {"B": 29, "Ca": 17, "N": 13, "O": 41}, "structure": {"method": "A learned potential's quench, last relaxed in r²SCAN+rVV10 by our DFT code.", "cubic_cell_side_angstrom": 10.604, "positions_angstrom": {"B": [[4.04, 7.62, 2.2], [10.25, 5.5, 10.03], [7.09, 5.19, 6.46], [8.68, 0.44, 9.14], [3.96, 9.93, 1.8], [4.54, 0.64, 7.47], [3.75, 8.8, 7.08], [4.56, 6.99, 5.15], [9.12, 10.58, 5.67], [1.54, 2.74, 7.39], [8.23, 10.13, 1.71], [5.73, 1.76, 5.54], [1.73, 2.75, 4.87], [10.07, 9.26, 10.11], [4.45, 5.34, 1.27], [1.5, 5.17, 8.31], [8.33, 4.14, 10.5], [1.59, 7.81, 2.83], [2.22, 2.5, 0.37], [7.85, 8.75, 9.25], [9.1, 6.62, 6.26], [3.03, 7.02, 7.37], [7.13, 10.55, 4.79], [3.98, 4.07, 9.89], [8.61, 3.07, 2.28], [5.49, 8.83, 3.76], [9.04, 6.47, 1.56], [4.41, 1.79, 9.82], [0.36, 0.5, 7.04]], "Ca": [[1.84, 5.95, 5.12], [5.8, 6.02, 9.29], [4.36, 4.1, 6.45], [0.78, 0.71, 2.42], [8.61, 2.87, 5.06], [6.7, 2.84, 8.51], [0.23, 7.76, 7.86], [5.43, 2.28, 2.24], [3.57, 0.17, 4.45], [0.48, 4.54, 2.4], [2.12, 10.27, 9.33], [9.75, 8.24, 3.86], [10.51, 2.45, 9.86], [5.59, 9.92, 10.09], [6.29, 5.61, 3.37], [6.68, 8.34, 6.64], [2.4, 7.19, 10.37]], "N": [[2.45, 5.73, 7.4], [3.5, 2.76, 10.36], [3.67, 7.63, 6.15], [8.27, 9.68, 5.13], [9.93, 6.0, 0.74], [10.0, 0.89, 6.06], [3.12, 8.19, 8.28], [7.02, 1.23, 5.34], [4.45, 8.87, 2.74], [4.37, 10.04, 6.76], [3.91, 5.33, 10.57], [5.69, 7.7, 4.58], [0.74, 5.92, 9.24]], "O": [[1.63, 1.24, 0.3], [10.36, 6.78, 5.74], [3.87, 0.6, 2.23], [7.76, 10.07, 8.73], [7.09, 4.45, 10.24], [1.27, 3.75, 8.27], [8.27, 5.58, 5.74], [7.5, 3.51, 2.94], [9.36, 9.98, 2.26], [1.2, 3.91, 4.45], [2.27, 2.85, 6.25], [2.69, 7.31, 2.07], [8.67, 7.43, 7.24], [4.7, 4.0, 8.7], [4.81, 4.38, 2.12], [8.8, 3.25, 0.88], [8.3, 6.87, 2.53], [5.66, 1.62, 10.27], [1.41, 3.49, 0.82], [9.68, 2.55, 2.93], [1.37, 9.1, 3.17], [8.58, 1.72, 8.84], [1.83, 1.58, 4.24], [7.14, 10.28, 1.12], [6.69, 8.09, 9.23], [6.24, 6.05, 7.05], [9.03, 8.36, 9.84], [6.86, 3.85, 6.42], [4.84, 2.24, 4.67], [0.69, 8.83, 10.32], [9.76, 0.02, 9.95], [1.02, 1.53, 7.81], [0.79, 6.78, 3.22], [9.37, 4.48, 9.58], [4.27, 5.69, 4.8], [4.91, 6.68, 1.73], [0.68, 9.87, 7.45], [5.22, 1.73, 6.95], [4.03, 0.84, 8.78], [6.11, 10.07, 3.95], [3.67, 9.49, 0.52]]}}, "density": {"method": "The volume that VASP's r²SCAN+rVV10 gave after the learned potential's quench.", "known_error": "It was 4% from the measured density (root mean square) in 45 oxide glasses and dense films.", "g_per_cm3": 2.55}, "thermal_conductivity": {"method": "Calculated by the harmonic theory of Allen and Feldman, in r²SCAN+rVV10 without spin, by our plane-wave PAW DFT code. That relaxed the cell's atoms again at its volume, to 0.003 eV/Å, and found its force constants by perturbation theory, at 500 eV and Γ. They were interpolated to 4×4×4 wavevectors, with the long-ranged forces of the Born charges. A mode's diffusivity sums its couplings to the others by the heat flux, and we gave that sum's delta function a Gaussian's standard deviation of 1.5 meV, which is four spacings of the lower half of the modes. The modes have Bose–Einstein statistics, and the structure is frozen at every temperature. Anharmonicity, the long free paths of sound waves, any electrons' heat and a film's interfaces are left out.", "known_error": "It usually reads low, and it failed its check on films. For about 55 bulk oxide glasses at room temperature, it gave a median 0.8 of the measured value, and 0.65 to 1.1 for eight in ten. About a quarter of those were measured as diffusivities, which we multiplied by our own heat capacities. For 19 oxide and nitride films the median was 0.8 too, but that range was 0.5 to 1.6, and it predicted the changes between one laboratory's films no better than assuming none. In–Zn and In–Ga–Zn oxides read 0.45 to 0.75, and no oxide of Hf or Zr could be checked. Other temperatures are nearly unchecked, and the cold values can be much lower still, as Si₃N₄'s was at 100 K.", "at_300_k_w_per_m_k": 0.762, "along_x_y_and_z_at_300_k_w_per_m_k": [0.742, 0.88, 0.663], "by_temperature_w_per_m_k": {"100 K": 0.442, "150 K": 0.577, "200 K": 0.661, "250 K": 0.718, "300 K": 0.762, "400 K": 0.824, "500 K": 0.868, "600 K": 0.898}}, "dielectric_response": {"method": "Perturbation theory in r²SCAN+rVV10 by our DFT code, on a shifted 2×2×2 mesh, with the ions' part from the harmonic modes at Γ. One soft mode can dominate that part in a cell.", "known_error": "These weren't themselves checked against measurements. In 356 oxide cells both constants were a median 2% above those of a method in VASP, whose static constant erred by about 25% against measured oxides. That one was 1.6 to 1.8 times too high for five of nine films with much La or Zr, and only 0.4 to 0.6 of the four highest measured constants, those of Nb₂O₅, SrTa₂O₆, LaLuO₃ and a bismuth borate.", "electronic_dielectric_constant": 2.96, "static_dielectric_constant": 8.74, "mean_born_charges_e": {"B": 2.03, "Ca": 2.39, "N": -2.08, "O": -1.77}}, "notes_on_the_results": {"caution": ["In this cell, as last relaxed in r²SCAN+rVV10 by our DFT code, boron has only two neighbours within 2 Å at 3 of 29 sites. The learned potential's fast quench often leaves such atoms, which a real glass needn't have. In r²SCAN+rVV10, cells with them typically have a harmonic mode at 1,800 to 2,100 cm⁻¹, which cells without them lack."]}, "run_times": ["r²SCAN+rVV10 relaxation, perturbation theory with a field and Allen–Feldman sums in our DFT code (100 atoms): 372 s on 16 vCPUs (AMD EPYC)."]}